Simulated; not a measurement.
{"formula": "Sc4CON2", "space_group": "I4/mmm", "property": "band gap", "method": {"name": "HSE06, without phonons or spin–orbit coupling, but for the values that name the coupling", "program": "dft"}, "notes": ["The change that spin–orbit coupling makes to the gap is from HSE06 made self-consistent with it.", "Coordinates of k are in the reciprocal axes of the conventional cell."], "caution": "Some of these results are doubtful; see the notes after them.", "structure": {"cell": {"a": 4.522, "c": 9.09}, "sites": [["Sc", "4c", 0, 0.5, 0], ["Sc", "4e", 0, 0, 0.2452], ["C", "2a", 0, 0, 0], ["O", "2b", 0, 0, 0.5], ["N", "4d", 0, 0.5, 0.25]], "relaxed_in": "r²SCAN", "starting_structure": "a calculated one from the Alexandria database"}, "values": {"band_gap_eV": 0.21, "gap_type": "direct", "valence_top_at": "zone-boundary point k = (0, 0, 1)", "conduction_bottom_at": "zone-boundary point k = (0, 0, 1)", "least_direct_gap_eV": 0.21, "band_gap_with_spin_orbit_eV": 0.21, "least_direct_gap_with_spin_orbit_eV": 0.21}, "ground_state": {"method": "r²SCAN", "program": "dft", "energy_above_hull_meV_per_atom": 5, "band_gap_eV": 0.0, "magnetic_order": "none"}, "notes_on_the_results": {"notes": ["The conduction bands are as low at Γ, to within 0.01 eV.", "In so narrow a gap the coupling may have inverted the bands, which this calculation doesn't check.", "The remaining notes are on the crystal's structure and ground state.", "The ground state's bands, in r²SCAN, touch or overlap only slightly, and that functional can close a real gap."], "on_the_method": {"known_error": "In our tests on 27 semiconductors to which it gave under 1 eV, HSE06 missed the measured gap by 0.2 eV on average."}}, "run_times": {"this_property": ["HSE06 single point with band energies, 3 runs (8 atoms, 147 k-points): from 17 s to 20 s (both of those: bands at 3 k-points) on 16 vCPUs (AMD EPYC), summing to 57 s.", "r²SCAN+SOC single point with band energies (8 atoms, 288 k-points, with a search for the band edges over many further k-points): 9 s on 16 vCPUs (AMD EPYC).", "HSE06+SOC single point with band energies, 3 runs (8 atoms, 147 k-points, bands at 3 k-points): 98 s to 2.0 min each on 16 vCPUs (AMD EPYC), summing to 5.3 min.", "Together these used 1.7 vCPU-hours."]}}